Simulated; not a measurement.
{"formula": "Tb4Ni10Ga21", "space_group": "C2/m", "property": "plasma frequency and Fermi velocity", "method": {"name": "r²SCAN", "program": "Our DFT code and BoltzTraP2 26.3.1", "known_error": "In our tests on 28 metals, its plasma frequencies missed the measured ones by 13% in the median and were mostly too high, most of all in the magnets Fe and FeSn, at 1.7 and 2.6 times the measured."}, "notes": ["BoltzTraP2 interpolated the bands from 6166 irreducible k-points. The sums over the Fermi surface are at 300 K, without spin–orbit coupling. The plasma frequency is Drude's, unscreened. All electrons are taken to have one mean free path λ, which isn't calculated. Correlations that make electrons heavier are left out.", "The remaining notes are on the crystal's structure and ground state.", "Tb is calculated as trivalent, with its 4f electrons held in the core, so their moment and levels are left out. Its PAW file is pslibrary's, regenerated with an added f projector that was set by agreement with VASP."], "values": {"plasma_frequency_eV": 3.61, "rms_fermi_velocity_1e5_m_per_s": 5.16, "resistivity_times_mean_free_path_1e-16_ohm_m2": 20.7, "lowest_plasma_frequency_eV": 1.73, "highest_plasma_frequency_eV": 5.52, "resistivity_times_mean_free_path_along_best_axis_1e-16_ohm_m2": 9.29, "resistivity_times_mean_free_path_along_worst_axis_1e-16_ohm_m2": 73.1}, "structure": {"cell": {"a": 20.777, "b": 4.058, "c": 15.293, "beta": 124.87}, "sites": [["Tb", "4i", 0.271, 0, 0.6775], ["Tb", "4i", 0.3806, 0, 0.1672], ["Ni", "4i", 0.0013, 0, 0.6846], ["Ni", "4i", 0.153, 0, 0.3898], ["Ni", "4i", 0.2511, 0, 0.8856], ["Ni", "4i", 0.3687, 0, 0.3965], ["Ni", "4i", 0.4761, 0, 0.8942], ["Ga", "2a", 0, 0, 0], ["Ga", "4i", 0.0399, 0, 0.8689], ["Ga", "4i", 0.1016, 0, 0.4985], ["Ga", "4i", 0.1128, 0, 0.204], ["Ga", "4i", 0.1259, 0, 0.6937], ["Ga", "4i", 0.2033, 0, 0.0035], ["Ga", "4i", 0.2529, 0, 0.2061], ["Ga", "4i", 0.2996, 0, 0.4973], ["Ga", "4i", 0.3832, 0, 0.9471], ["Ga", "4i", 0.4347, 0, 0.7042], ["Ga", "4i", 0.4949, 0, 0.4102]], "relaxed_in": "r²SCAN", "starting_structure": "a calculated one from the Materials Project"}, "ground_state": {"method": "r²SCAN", "program": "our DFT code", "energy_above_hull_meV_per_atom": 13, "magnetic_order_without_4f_moments": "none"}, "notes_on_the_results": {"notes": ["The plasma frequency is 5.52 eV along b, 2.39 at 3° from c and 1.73 at 3° from the normal to the bc plane, with a root mean square of 3.61. On their own k-mesh, these sums have 0.28 states per eV and atom at the Fermi level.", "The resistivity times λ is 9.29 × 10⁻¹⁶ Ω m² along b, 41.9 at 5° from c and 73.1 at 5° from the normal to the bc plane, with a harmonic mean of 20.7."]}, "run_times": {"this_property": ["Our DFT code, r²SCAN single point with band energies, 25 runs (35 atoms, 96 k-points): from 49 s (bands at 43 k-points) to 9.7 min (bands at 560 k-points) on 16 vCPUs, summing to 88 min.", "BoltzTraP2, band interpolation and Boltzmann transport, 5 runs (35 atoms, 15 bands): from 3 s (43 irreducible k-points) to 21 s (2,093 irreducible k-points) on 4 vCPUs (Intel Xeon), summing to 39 s.", "BoltzTraP2, band interpolation and Boltzmann transport (35 atoms, 15 bands, 6,166 irreducible k-points): 89 s on 32 vCPUs (Intel Xeon).", "Together these used 24 vCPU-hours."]}}